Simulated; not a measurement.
{"formula": "Ni8PdPt6", "space_group": "C2/m", "property": "orbital make-up of the electronic states", "method": {"name": "r²SCAN, with Löwdin's projections of the states", "program": "our DFT code", "known_error": "In our tests on 61 crystals, our DFT code and VASP agreed within 0.05 eV on a centre and 1 point on a share nine times in ten, but another choice of orbitals often changes a share by 10 to 60% of itself, and typically moves a centre by 0.1 eV, or by 0.3 for an early metal's d and 0.7 for a metal's p."}, "notes": ["Our DFT code projects the states on free atoms' orbitals, made orthogonal by Löwdin's method, and our own script averages over energy, so counts and shares are approximate.", "A shell's centre is the mean energy of the middle 80% of its filled states, over all its element's atoms, and its marks are the means around their 10% and 90% points. Its count includes its share of the bonds, so a formally empty shell has one too.", "Energies are from the Fermi level, and states are counted down to −12 eV. A shell may have gaps between its marks, so its centre is a mean and needn't be a level. Weight in a distant band can pull a mark far out, and the centre too.", "Densities of states are of both spins, and are converged to about 5%, except beside narrow peaks and in dips. Those at the Fermi level are averaged over about 0.1 eV, so beside a steep edge they take in its tail.", "The rest of the states lies in shells that aren't named, such as most elements' outer s, or in no orbital, as between the atoms. Most metals' empty p shells aren't projected on, so their neighbours' counts and shares take in part of that weight.", "These states are calculated without spin–orbit coupling, which would split Pt 5d.", "The remaining notes are on the crystal's structure and ground state.", "r²SCAN can give a metal moments that are too large, or that the real one lacks, and can choose the wrong order."], "structure": {"cell": {"a": 8.267, "b": 11.23, "c": 5.894, "beta": 134.6}, "sites": [["Ni", "4g", 0, 0.3325, 0], ["Ni", "4i", 0.4004, 0, 0.5965], ["Ni", "8j", 0.1035, 0.1671, 0.4048], ["Pd", "2a", 0, 0, 0], ["Pt", "4i", 0.2122, 0, 0.796], ["Pt", "8j", 0.1986, 0.3302, 0.7947]], "relaxed_in": "r²SCAN", "starting_structure": "a calculated one from the Alexandria database"}, "values": {"filled_shells": {"Ni 3d": {"electrons_per_atom": 8.7, "centre_eV": -2.12, "lower_mark_eV": -4.3, "upper_mark_eV": -0.7}, "Pd 4d": {"electrons_per_atom": 9.3, "centre_eV": -3.33, "lower_mark_eV": -5.8, "upper_mark_eV": -1.0}, "Pt 5d": {"electrons_per_atom": 9.0, "centre_eV": -3.79, "lower_mark_eV": -6.0, "upper_mark_eV": -1.0}}, "states_at_the_fermi_level_per_eV_per_atom": 0.9, "mean_states_per_eV_per_atom_in_ranges_from_the_fermi_level": {"−1.5 to 0 eV": 1.6, "−0.3 to 0 eV": 0.96, "0 to 0.3 eV": 1.07, "0 to 1.5 eV": 0.64}, "shares_at_the_fermi_level_percent": {"Ni 3d": 63, "Pt 5d": 23, "Pd 4d": 4, "the rest": 9}, "states_at_the_fermi_level_per_eV_per_atom_of_its_element": {"Ni 3d": 1.07, "Pd 4d": 0.53, "Pt 5d": 0.53}}, "ground_state": {"method": "r²SCAN", "program": "our DFT code", "energy_above_hull_meV_per_atom": 33, "magnetic_order": "ferromagnetic"}, "notes_on_the_results": {"notes": ["Within 1.5 eV of the Fermi level the density of states, per eV and atom and averaged over about 0.1 eV, is highest (2.28) at −1.35 eV. Within 1.5 eV of the Fermi level it is lowest (0.28) at +1.30 eV."]}, "run_times": {"this_property": ["Our DFT code, r²SCAN single point with density of states (15 atoms, 7×7×7 k-mesh, 13×13×13 k-mesh for the density of states, spin-polarised): 4.0 min on 16 vCPUs (AMD EPYC)."]}}